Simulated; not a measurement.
{"formula": "BaSnF6", "space_group": "R-3", "property": "point defect", "of": {"defect": "Al on Sn's site"}, "method": {"name": "r²SCAN supercell at one k-point, searched from several starting structures in PBEsol, relaxed in VASP, given its energies by single points in our DFT code, corrected for its size, and set against HSE06's band edges", "program": "VASP 6.6.1 for the supercells' structures, with our DFT code for their energies, our DFT code for the band edges and the permittivity, and pydefect 0.10.1 for the correction", "known_error": "Twenty-four acceptors' levels were 0.26 eV from measured ones on average, and mostly too deep, and localised holes were up to 0.8 eV too deep; formation energies were 0.5 eV off for Schottky and Frenkel pairs, nearly all in halides, and a like calculation of neutral oxygen vacancies was 0.8 eV off. All those tests but the oxygen vacancies' had VASP's energies for the supercells, and not our DFT code's. The cells weren't relaxed again in our DFT code, which would usually change the energies only slightly. A capture's relaxation and emission peak are more sensitive to that."}, "notes": ["Charges from +1 to −1 were calculated, in a supercell of 64 atoms whose images lie 9.9 Å apart. There, at one mean-value k-point, away from Γ, VASP relaxed eight defect structures with PBEsol, and then, with r²SCAN, the best at each charge that the defect held. A relaxation stops, often at its first step in the second functional, once it is predicted to gain under 4 meV more in the first or 8 meV in the second, and that gain is counted. One that runs out of steps may have up to 50 meV left. The size correction (after Kumagai and Oba) uses a static permittivity of 8.5 to 8.6 by axis.", "The remaining notes are on the crystal's structure and ground state.", "The gap of a halide in r²SCAN is typically 25 to 35% too narrow, by our tests."], "caution": "Some of these results are doubtful; see the notes after them.", "structure": {"cell": {"a": 7.407, "c": 7.383}, "sites": [["Ba", "3a", 0, 0, 0], ["Sn", "3b", 0, 0, 0.5], ["F", "18f", 0.0669, 0.2346, 0.6657]], "relaxed_in": "r²SCAN", "starting_structure": "a calculated one from the Materials Project"}, "values": {"host_band_gap_eV": 7.85, "stable_charges": [0, -1], "further_charges_may_be_stable": true, "transition_levels": [{"charges": "0/-1", "above_valence_band_eV": 3.31, "below_conduction_band_eV": 4.54, "kind": "hole localised at the defect"}], "formation_energy_with_fermi_level_at_valence_band_top_eV": {"0": 0.7, "-1": 4.01}, "formation_energy_with_fermi_level_in_mid_gap_eV": 0.09, "growth_for_these_energies": {"favours_the_defect": "most", "chemical_potentials_from_elements_at_0_K_eV": {"Al": -12.21, "Sn": -9.6}, "in_equilibrium_with": ["F₂ gas at 1000 K and 1 bar", "solid BaAlF₅ from the Materials Project"]}, "unpaired_electrons": {"0": 1, "-1": 0}, "capture_of_a_carrier": {"charge_before": 0, "captures": "electron", "zero_phonon_line_eV": 4.54, "relaxation_energy_eV": 2.68, "mean_phonon_energy_meV": 56, "huang_rhys_factor": 48.1, "classical_barrier_to_nonradiative_capture_eV": 0.32, "emission_peak_if_radiative_eV": 1.85, "emission_width_at_300_K_eV": 1.02}}, "ground_state": {"method": "r²SCAN", "program": "our DFT code", "energy_above_hull_meV_per_atom": 0, "magnetic_order": "none"}, "notes_on_the_results": {"notes": ["Aligned by the mean electrostatic potential, HSE06's valence-band top lies 1.13 eV below r²SCAN's, and its conduction-band bottom 0.34 eV above r²SCAN's, whose gap is 6.38 eV with the supercell's settings. These values leave out spin–orbit coupling, which hardly changes the ground state's gap. Unless it is said below, a deep level stays put while those edges move, so its depth changes by that edge's shift.", "The formation energies and levels are from single points in our DFT code with r²SCAN, at the same k-point, on the structures that VASP relaxed: the perfect cell's and the defect's at charges of +1, 0 and −1, and also as the trapped hole distorts it. The elements' energies are our DFT code's too, as the chemical potentials are. The structures, the spins, the orbitals that decide which states count and the relaxation that follows a capture are VASP's. So are r²SCAN's own gap and band edges above, and the energy by which the perfect crystal traps a carrier, which therefore compares only roughly with the energies here.", "At the level (0/−1) the hole is localised on a pair of F that were 2.54 Å apart. Its energy is taken from the orbital that it empties, in the distorted cell with that orbital filled, since r²SCAN would spread it out, and moves with the valence-band top from r²SCAN to HSE06. It isn't known whether the defect can turn positive, since no starting structure put a second hole into the first one's distortion.", "At a charge of −1, it has 6 F at 1.83 Å, where Sn had 6 F at 1.97 Å. At a charge of 0 the defect has the localised hole. It is shared by two F, which close from 2.54 to 1.98 Å and hold 53% and 45% of its orbital.", "At a charge of 0 the defect can capture an electron from the conduction-band bottom, which frees 4.54 eV. The atoms then move, by 5.7 amu^½ Å in mass-weighted distance, and give 2.68 eV to phonons, so the emission peaks at 1.85 eV. Of that relaxation, 0.72 eV is the correction for the cell's size, mostly for the ions' polarisation beyond it. The motion and its forces are only those within the cell. By the forces that set off that motion, the phonons' mean energy is 56 meV, and so the Huang–Rhys factor is 48. That makes the band 0.91 eV wide at half its height in the cold, and 1.02 eV at 300 K. The two states' parabolas cross 0.32 eV up, which is the classical barrier to capture without light. Any error in HSE06's gap passes into these energies. Stiff modes rule the phonons' mean energy, so the Huang–Rhys factor is a lower bound. The electron is taken from its band's edge, though by this method it first traps itself in this crystal, by 1.26 eV, which would lower the zero-phonon line by as much. In our tests in GaN, this method's emission peaks were 0.15 to 0.9 eV too low.", "These further numbers aren't settled. A state at a charge of +1 isn't counted, since this method can't put a further, loosely held hole on the same footing as the trapped first one. If it is counted, then by r²SCAN's own states, at +1, 0 and −1, without the trapped one, (+1/0) lies 0.94 eV above the valence-band top.", "By this method a hole also traps itself in the perfect crystal, by 1.67 eV, so no more than the rest of its depth binds it to the defect.", "F₂ is taken as no richer than at 1000 K and 1 bar, and all else is at 0 K. With the Fermi level less than 3.83 eV below the conduction-band bottom its energy is below zero, so it would form until it had pushed the Fermi level back.", "Only the nearest neighbours are listed, so longer bonds may be left out. HSE06 often makes so wide a gap too narrow, by a few tenths of an eV or, in the widest, by over 2 eV, so levels may lie further from one edge or both than is given, and one just inside the true gap may be missed. The edges' error also passes into the formation energies of charged states, and of those with a shallow or localised carrier."]}, "run_times": {"this_property": ["Our DFT code, r²SCAN single point, 6 runs: from 6 s (8 atoms, 81 k-points) to 75 s (64 atoms, 1 k-point, spin-polarised) on 4 vCPUs, summing to 4.1 min.", "Our DFT code, HSE06 single point (8 atoms, 54 k-points): 15 s on 16 vCPUs (AMD EPYC).", "Our DFT code, r²SCAN single point with band energies, 2 runs (8 atoms, 160 k-points): 7 s (bands at 4 k-points) and 14 s (bands at 18 k-points) on 4 vCPUs.", "Our DFT code, r²SCAN DFPT Γ-point phonons, permittivity and Born charges with their ground state (8 atoms, 81 k-points, further k-points of its own for the field's response): 13 s on 16 vCPUs (AMD EPYC).", "pydefect, finite-size charge corrections, 14 runs: 2 to 4 s each on 4 vCPUs (Intel Xeon), summing to 42 s.", "Its runs, timed or not, include those on the perfect crystal, and any on an element, but not those behind its hull of competing phases."]}}